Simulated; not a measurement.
{"formula": "C2H6ONCl", "space_group": "P2_1/m", "property": "relaxed structure and formation energy", "method": {"name": "r²SCAN+rVV10", "program": "dft", "known_error": "On molecular and organic crystals with hydrogen in our tests, none with a Hubbard U, it put 14 formation energies 0.1 eV per atom below their measured enthalpies, and made volumes 5% too small, on average. Its competing phases and elements may have used any of our builds. Put on one zero, their energies agreed within 0.13 meV per atom in nine of ten, but about one magnetic run in fifty ended in another state."}, "notes": ["The hull is built from a list of measured and predicted phases of these elements, in the same method. Most of those were relaxed by a learned potential and then loosely by DFT, which in a few left the potential's cell as it was.", "The formation energy leaves out zero-point energy, which matters with so much hydrogen, and in our tests those of compounds rich in N–H bonds lay 0.06 to 0.19 eV per atom below their measured enthalpies.", "The cohesive energy is relative to free atoms, and not to free molecules.", "An organic compound can lie far above the hull and still keep, since its bonds change only over high barriers.", "A label such as C1 counts that element's sites, in the structure's order.", "The formation energy is relative to graphite, H₂ molecules, O₂ molecules, N₂ molecules and Cl₂ molecules.", "Our list of phases has no other structure of this formula, so none was compared.", "In a crystal of molecules, the gap in r²SCAN+rVV10 was typically 35 to 45% narrower than by G₀W₀ in our tests."], "values": {"formation_energy_eV_per_atom": -0.557, "energy_above_hull_meV_per_atom": 119, "cohesive_energy_eV_per_atom": 4.05, "band_gap_eV": 4.74, "gap_is_direct": false, "least_direct_gap_eV": 4.89, "density_g_per_cm3": 1.49, "volume_Å3_per_atom": 9.69, "magnetic_order": "none", "dimensions_of_bonding": 0, "is_polar": false, "nearest_neighbours_Å": {"H–N": 1.02, "H–O": 1.02, "C–H": 1.09, "C–N": 1.3, "H–Cl": 1.88}, "neighbours": {"C1": "1 N at 1.30 Å, 1 O at 1.30 Å (N–C–O 117°) and 1 C at 1.48 Å", "C2": "3 H (1 at 1.09 and 2 at 1.10 Å) and 1 C at 1.48 Å", "H1 and H2": "1 N at 1.02 to 1.03 Å, facing 1 Cl at 2.16 to 2.20 Å (N–H···Cl 169 to 176°)", "H3 and H5": "1 C at 1.09 to 1.10 Å", "H4": "1 O at 1.02 Å, facing 1 Cl at 1.88 Å (O–H···Cl 174°)", "O": "1 H at 1.02 Å and 1 C at 1.30 Å", "N": "2 H at 1.02 and 1.03 Å (120° apart) and 1 C at 1.30 Å", "Cl": "1 H at 1.88 Å"}, "lowest_mixture_of_other_formulas": [{"formula": "NH4Cl", "space_group": "P-43m", "share_of_atoms": 0.545, "formation_energy_eV_per_atom": -0.706, "structure_is_from": "the Materials Project"}, {"formula": "H2O", "space_group": "R-3", "share_of_atoms": 0.273, "formation_energy_eV_per_atom": -1.067, "structure_is_from": "the Materials Project"}, {"formula": "C", "share_of_atoms": 0.182}], "energy_above_that_mixture_meV_per_atom": 119}, "measured": ["Measured at 298 K: a = 5.838 Å, b = 6.475 Å, c = 6.253 Å and β = 104.09° (Liu et al., Acta Crystallographica C, 1994; COD 2009928). The relaxed volume is 7.0% smaller. In the measured cell, the relaxed fractional coordinates put every atom but H within 0.09 Å of its measured place, and every H within 0.23 Å. A measured place of H is often rough, above all where it was found with X-rays, which hardly see H and put it too near the atom that it is bonded to.", "Measured: volume 10.42 Å³/atom (298 K, diffraction)."], "structure": {"cell": {"a": 5.818, "b": 6.069, "c": 6.217, "beta": 103.84}, "sites": [["C", "2e", 0.1467, 0.25, 0.0353], ["C", "2e", 0.3176, 0.25, 0.8938], ["H", "2e", 0.0871, 0.25, 0.3403], ["H", "2e", 0.3892, 0.25, 0.3285], ["H", "2e", 0.4989, 0.25, 0.9934], ["H", "2e", 0.8783, 0.25, 0.7792], ["H", "4f", 0.2866, 0.1048, 0.7859], ["O", "2e", 0.9197, 0.25, 0.9483], ["N", "2e", 0.2131, 0.25, 0.2495], ["Cl", "2e", 0.7665, 0.25, 0.4701]], "relaxed_in": "r²SCAN+rVV10", "before_relaxation": {"source": "a measured one from the Crystallography Open Database", "space_group": "P2_1/m", "cell": {"a": 5.838, "b": 6.475, "c": 6.253, "beta": 104.09}, "sites": [["C", "2e", 0.1459, 0.25, 0.0244], ["C", "2e", 0.3175, 0.25, 0.8864], ["H", "2e", 0.102, 0.25, 0.31], ["H", "2e", 0.365, 0.25, 0.31], ["H", "2e", 0.479, 0.25, 0.97], ["H", "2e", 0.881, 0.25, 0.804], ["H", "4f", 0.285, 0.125, 0.786], ["O", "2e", 0.9205, 0.25, 0.9355], ["N", "2e", 0.2089, 0.25, 0.2364], ["Cl", "2e", 0.7637, 0.25, 0.4603]]}}, "notes_on_the_results": {"notes": ["DFT reaches this structure both by itself and after a learned potential has taken the relaxation's first steps. No distortion of lower symmetry was looked for, except any that an order of spins or orbitals brings, so the crystal may be unstable against one.", "Its volume ends 7% smaller and its cell's b ends 6% shorter than in the measured structure from which it began. The calculation leaves out thermal and zero-point expansion.", "The strongest bonds, judged by their lengths, form separate C₂H₆ON groups and single Cl atoms, and the shortest contact between those is H–Cl at 1.88 Å. Between atoms other than H it is O–Cl at 2.89 Å.", "No moments survive from a start with parallel spins.", "The band gap is indirect, from the zone-boundary point k = (0, 0, 0.5) to a point near k = (0, 0.3, 0). The least direct gap lies at a point near k = (0, 0.13, 0). Here k is in the reciprocal axes of the conventional cell."]}, "run_times": {"relaxation_and_ground_state": ["r²SCAN+rVV10 single point, 2 runs (22 atoms, 40 k-points, spin-polarised): 6 to 8 s each on 16 vCPUs (AMD EPYC).", "r²SCAN+rVV10 relaxation, 4 runs (22 atoms): from 9 s (30 k-points, 7 steps) to 14 s (40 k-points, 12 steps) on 16 vCPUs (AMD EPYC), summing to 44 s.", "r²SCAN+rVV10 single point with band energies, 2 runs (22 atoms, 40 k-points): 7 s (bands at 125 k-points) and 7 s (bands at 54 k-points) on 16 vCPUs (AMD EPYC).", "r²SCAN+rVV10 single point with band energies (22 atoms, 40 k-points, bands at 15 k-points): 9 s on 4 vCPUs (AMD EPYC).", "Together these used 20 vCPU-minutes."]}}